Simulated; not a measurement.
{"formula": "CaIrO3", "space_group": "Cmcm", "property": "phonon spectrum", "method": {"name": "harmonic phonons by finite displacements in r²SCAN", "program": "The DFT code for the forces and phonopy 4.13 for the interpolation, with our own scripts for the force constants and sums", "known_error": "In our tests on crystals that r²SCAN makes magnetic metals, the highest optical frequency at Γ, without any longitudinal shift, was typically 4% from the measured one and at worst 19% (12 crystals), but it gave a stable ferromagnet (hcp Co) a large imaginary mode in two programs."}, "notes": ["The force constants are from frozen waves at 12 distinct wavevectors, on a superlattice that is at least 12 Å across.", "Its magnetic state has less symmetry than its space group, as has any distortion that comes with it, which can split modes, and where it makes two kinds of one named point, the softer is listed.", "The electrons are smeared by 0.15 eV, which weakens any anomaly that comes from the Fermi surface.", "The sums over the modes are given whether or not the crystal survives to each temperature, and leave out anharmonicity, thermal expansion, the electrons' part and the spins' part.", "The k-points can move a metal's low modes far: in our tests a denser mesh raised one by half in one metal, and made a large imaginary one real in another.", "The spectrum is that of this magnetic state, and weak moments that the real metal lacks could hide an instability.", "An instability that the Fermi surface causes between the calculated wavevectors could be missed, as could a weak one to a uniform strain.", "The Debye temperature is that of a Debye spectrum with the same mean frequency, and can lie far from the usual one, which rests on the sound waves.", "The dispersion's lines are in the reciprocal axes of the conventional cell, and run from Γ up to the wave that doubles the primitive cell. A point with * is interpolated, which is least sure for the lowest branches, and can make a real mode imaginary.", "Wavevectors q are in the reciprocal axes of the conventional cell. After ≡ comes the shortest equivalent one.", "The values leave out spin–orbit coupling.", "The remaining notes are on the crystal's structure and ground state.", "Without a U, r²SCAN can turn an insulating oxide or halide with moments into a metal.", "The magnetic orders were compared without spin–orbit coupling, which is strong on Ir, and can change which is lowest.", "r²SCAN can give a metal moments that are too large, or that the real one lacks, and can choose the wrong order."], "caution": "Some of these results are doubtful; see the notes after them.", "structure": {"cell": {"a": 3.17, "b": 9.778, "c": 7.288}, "sites": [["Ca", "4c", 0, 0.2483, 0.25], ["Ir", "4a", 0, 0, 0], ["O", "4c", 0, 0.9217, 0.25], ["O", "8f", 0, 0.3745, 0.5506]], "relaxed_in": "r²SCAN", "starting_structure": "a measured one from the Crystallography Open Database"}, "values": {"has_imaginary_modes": false, "highest_frequency_cm-1": 675, "optical_frequencies_at_gamma_cm-1": [89, 123, 153, 174, 177, 191, 218, 221, 260, 293, 321, 321, 349, 388, 394, 461, 471, 479, 499, 511, 518, 523, 524, 543, 581, 639, 650], "frequencies_at_zone_boundary_cm-1": {"q = (0, 0, 1/2)": [59, 59, 70, 70, 134, 137, 162, 168, 199, 202, 245, 246, 301, 301, 334, 360, 372, 374, 462, 477, 488, 490, 500, 501, 517, 518, 566, 569, 649, 666], "q = (1, 0, 0) ≡ (0, 1, 0)": [70, 80, 100, 118, 128, 135, 137, 152, 168, 226, 227, 269, 278, 307, 324, 355, 387, 413, 452, 458, 492, 501, 503, 522, 533, 534, 543, 593, 639, 650], "q = (1, 0, 1/2) ≡ (0, 1, 1/2)": [90, 90, 109, 109, 117, 119, 147, 159, 198, 199, 245, 245, 287, 288, 334, 360, 381, 385, 466, 475, 482, 484, 504, 504, 539, 539, 562, 569, 651, 667], "q = (1/2, 1/2, 0)": [126, 156, 162, 171, 178, 181, 185, 212, 265, 270, 275, 285, 302, 319, 358, 387, 403, 421, 423, 430, 467, 478, 500, 507, 530, 550, 557, 559, 631, 675], "q = (1/2, 1/2, 1/2)": [152, 158, 165, 166, 168, 169, 190, 192, 261, 269, 269, 278, 315, 317, 369, 381, 404, 404, 447, 453, 455, 461, 486, 488, 534, 544, 547, 565, 652, 657]}, "dispersion_cm-1": {"(ζ, 0, 0)": {"ζ = 0": [0, 0, 0, 89, 123, 153, 174, 177, 191, 218, 221, 260, 293, 321, 321, 349, 388, 394, 461, 471, 479, 499, 511, 518, 523, 524, 543, 581, 639, 650], "ζ = 1/2": [126, 155, 165, 167, 176, 182, 189, 210, 263, 270, 275, 284, 308, 315, 358, 386, 403, 421, 421, 433, 466, 485, 506, 507, 522, 537, 562, 564, 631, 675], "ζ = 1": [70, 80, 100, 118, 128, 135, 137, 152, 168, 226, 227, 269, 278, 307, 324, 355, 387, 413, 452, 458, 492, 501, 503, 522, 533, 534, 543, 593, 639, 650]}, "(0, ζ, 0)": {"ζ = 0": [0, 0, 0, 89, 123, 153, 174, 177, 191, 218, 221, 260, 293, 321, 321, 349, 388, 394, 461, 471, 479, 499, 511, 518, 523, 524, 543, 581, 639, 650], "ζ = 1/2": [46, 51, 86, 95, 121, 148, 158, 165, 169, 224, 239, 258, 284, 314, 322, 353, 387, 405, 453, 466, 482, 504, 507, 523, 524, 536, 536, 587, 639, 650], "ζ = 1": [70, 80, 100, 118, 128, 135, 137, 152, 168, 226, 227, 269, 278, 307, 324, 355, 387, 413, 452, 458, 492, 501, 503, 522, 533, 534, 543, 593, 639, 650]}, "(0, 0, ζ)": {"ζ = 0": [0, 0, 0, 89, 123, 153, 174, 177, 191, 218, 221, 260, 293, 321, 321, 349, 388, 394, 461, 471, 479, 499, 511, 518, 523, 524, 543, 581, 639, 650], "ζ = 1/4*": [30, 34, 73, 81, 108, 157, 172, 176, 185, 214, 231, 256, 296, 312, 325, 357, 376, 388, 460, 475, 486, 489, 509, 511, 514, 521, 554, 577, 648, 655], "ζ = 1/2": [59, 59, 70, 70, 134, 137, 162, 168, 199, 202, 245, 246, 301, 301, 334, 360, 372, 374, 462, 477, 488, 490, 500, 501, 517, 518, 566, 569, 649, 666]}}, "density_of_states": {"bin_width_cm-1": 40, "percent_of_modes": [0, 2, 5, 8, 12, 6, 7, 7, 5, 6, 5, 8, 11, 9, 4, 1, 5]}, "mean_frequency_cm-1": 353, "mean_frequency_by_element_cm-1": {"Ca": 217, "Ir": 191, "O": 452}, "debye_temperature_of_the_mean_frequency_K": 677, "widest_gap_cm-1": 38, "branch_groups": [{"branches": 28, "range_cm-1": [0, 593], "kinetic_energy_percent": {"O": 57, "Ca": 21, "Ir": 21}}, {"branches": 2, "range_cm-1": [631, 675], "kinetic_energy_percent": {"O": 97}}], "zero_point_energy_meV_per_atom": 65.6, "vibrational_free_energy_meV_per_atom": {"50 K": 65, "100 K": 64, "200 K": 56, "298 K": 41, "600 K": -43, "1000 K": -209}, "vibrational_entropy_J_per_K_mol_atoms": {"50 K": 0.9, "100 K": 4.0, "200 K": 11.6, "298 K": 18.5, "600 K": 33.6, "1000 K": 45.8}, "isochoric_heat_capacity_J_per_K_mol_atoms": {"50 K": 2.2, "100 K": 7.2, "200 K": 15.1, "298 K": 19.2, "600 K": 23.2, "1000 K": 24.3}, "isochoric_specific_heat_at_298_K_J_per_g_K": 0.343, "mean_on_site_force_constant_N_per_m": {"Ca": 122, "Ir": 572, "O": 208}, "rms_displacement_along_one_axis_at_298_K_Å": {"Ca": 0.076, "Ir": 0.051, "O": 0.071}, "rms_displacement_along_one_axis_at_0_K_Å": {"Ca": 0.046, "Ir": 0.025, "O": 0.052}, "rms_displacement_by_axis_at_298_K_Å": {"Ca": {"a": 0.068, "b": 0.075, "c": 0.083}, "Ir": {"a": 0.047, "b": 0.054, "c": 0.051}, "O": {"a": 0.07, "b": 0.072, "c": 0.072}}}, "measured": ["Measured: Debye temperature 433 K (polycrystal, calorimetric, Cp/T against T^2 below 14 K).", "Measured: highest zone-centre phonon 712 cm⁻¹ (powder, Raman spectroscopy)."], "ground_state": {"method": "r²SCAN", "program": "dft", "energy_above_hull_meV_per_atom": 0, "magnetic_order": "antiferromagnetic", "kind_of_order_is_decided_in_this_method": false}, "notes_on_the_results": {"notes": ["The zone's boundary is listed only where a wave doubles the cell. The softest mode there has 73% of its kinetic energy on Ir, 16% on O and 11% on Ca, and moves the atoms mostly along a.", "It's calculated as a metal, without LO–TO splitting, so if the real crystal has a gap, the top of each band of modes may be too low.", "The forces are those of its calculated antiferromagnetic order at 0 K.", "The remaining notes are on the crystal's structure and ground state.", "Learned potentials relaxed some other structures of this formula and put them higher, and DFT didn't calculate them, so one may still be lower.", "The magnetic order is undecided, since the lowest states are too close to rank with confidence.", "Spin–orbit coupling takes the ground state's density of states at the Fermi level from 0.24 to 0.34 per eV per atom."]}, "run_times": {"this_property": ["r²SCAN single point, 180 runs (spin-polarised): from 32 s (20 atoms, 384 k-points) to 6.0 min (80 atoms, 96 k-points) on 16 vCPUs, summing to 9.0 h.", "phonopy, phonon spectrum and thermal properties from given force constants (10 atoms): 2 s on 4 vCPUs (AMD EPYC).", "phonopy, phonon density of states from given force constants (10 atoms): 2 s on 4 vCPUs (AMD EPYC).", "phonopy, phonon dispersion from given force constants (10 atoms): 2 s on 4 vCPUs (AMD EPYC).", "Together these used 144 vCPU-hours."]}}